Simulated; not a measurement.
{"material": "amorphous SiO₂/largely crystalline HfO₂ with an oxide layer of 75% Ga and 25% Nb", "family": "dipole layers between amorphous silica and largely crystalline hafnia", "design": {"dopant": "Nb", "codopant": "Ga", "share": 75}, "added_cations_1e14_per_cm2": {"Ga": 5.44, "Nb": 1.81}, "method": "Learned potentials made this structure. NEP89 quenched the two films, and PET-MAD relaxed them, and then, with every mass set to 25 u, melted the middle of the stack at 5000 K, held it at 3200 K for 4.5 ps, cooled it to 1400 K in 9 ps and then to 100 K, and relaxed it. r²SCAN at 500 eV (PAW, Γ point, dipole correction) then relaxed it for up to 12 steps, towards 0.12 eV/Å. Atoms tagged 0 stayed where the potentials put them, and those tagged 2 moved as one body. The undoped stacks' and crystalline oxides' values were calculated beforehand in the DFT code, with the same PAW files. A threshold shift is the vacuum step of a blank, which is the same stack with a layer of HfO₂, less this stack's.", "check_against_measurements": "This method missed its check: for six elements, differences between mean shifts were 0.32 V off, where 0.25 was allowed and predicting no change gives 0.44. That supports a large change's direction, and not its size. The other quantities are unchecked. No measured shift was compared for Ga. No measured shift was compared for Nb.", "limits": "There is no silicon channel, gate metal or fixed charge, and the layer was put at the interface by hand. The potentials have no explicit long-range electrostatics. PET-MAD's energies favour large dipoles more than r²SCAN's do, so it probably exaggerates differences between layers. The slab's free faces can set its gap. The melt's height is fixed by an assumed volume for each oxide, which the added thickness mostly repeats.", "note": "This is one small glass. Its step scatters from glass to glass by 0.6 to 1.2 V, depending on the layer, so only the mean of many is a prediction. A state's shares are as the DFT code divides it among the atoms, and another division would give other shares.", "zero_of_the_shifts": "The blank only adds HfO₂ to HfO₂, which should shift nothing, yet its vacuum step lies 0.26 ± 0.05 V from that of the stack with no layer, for an unknown cause. So the zero of these shifts is unsure by about that much, and those from the blank were mostly more negative than the measured ones.", "threshold_shift_of_all_cells_V": {"mean": 0.107, "standard_error": 0.062, "cells": 126, "mean_from_the_stack_with_no_layer": 0.369}, "r2SCAN": {"vacuum_step_hafnia_less_silica_eV": -2.954, "slab_gap_eV": 2.675, "highest_filled_state_shares": {"O": 0.95, "Si": 0.01, "Hf": 0.0, "Ga": 0.03, "Nb": 0.0}, "lowest_empty_state_shares": {"O": 0.32, "Si": 0.01, "Hf": 0.1, "Ga": 0.01, "Nb": 0.57}, "threshold_shift_V": 0.955, "largest_force_left_eV_per_angstrom": 0.114, "dopants": {"Ga": {"effective_coordination_number": 4.07, "oxygen_bond_angstrom": 1.845, "share_of_its_oxygens_on_Si": 0.24, "share_of_its_oxygens_on_Hf": 0.67}, "Nb": {"effective_coordination_number": 4.53, "oxygen_bond_angstrom": 1.913, "share_of_its_oxygens_on_Si": 0.3, "share_of_its_oxygens_on_Hf": 0.5}}, "Si_O_Si_bridges": 43, "oxygens_on_one_Si": 10, "O_O_bonds": 0}, "HSE06_on_that_structure": {"vacuum_step_hafnia_less_silica_eV": -3.118, "slab_gap_eV": 3.844}, "structure_from_the_learned_potentials": {"cell_angstrom": [10.5, 10.5, 29.0], "elements": "O O O O Si O O Si O O O Si O O Si O O Si O O O O O O O O O O Si O Si O Si O O Si O Si O O O O Si O Si O O Si O O Si Si Si O O Si O O O O O Si Si O Si Si O Si Si Si O O O O O O O O O O O Hf Hf O Hf Hf O O O O O O O O O O O O O Hf O Hf O Hf O O O Hf O O O O Hf O O O O O Hf O Hf O Hf Hf Hf Hf Hf Hf Hf Hf O O O Hf Hf O O Hf O O O Hf O Hf O O O Ga Ga Ga O O Ga O O Ga O O Ga O O Nb O O Nb O", "tags": "1011110101001111001100110100100110001000100101010101011100000001010010011121111122212121112221212222221212111222111122121121111121221222222211121111111111111111111111", "positions_angstrom": [[0.849, 1.65, 10.169], [8.316, 8.392, 5.543], [4.818, 3.635, 11.402], [1.739, 10.279, 12.221], [0.74, 3.19, 10.682], [9.012, 5.105, 12.748], [6.318, 6.711, 5.364], [3.5, 2.769, 11.076], [1.421, 1.264, 5.618], [6.092, 0.574, 10.662], [6.534, 1.057, 6.043], [5.37, 5.598, 6.056], [3.954, 9.539, 10.224], [4.478, 5.585, 9.856], [8.452, 8.833, 11.607], [0.55, 3.548, 12.264], [9.181, 1.003, 5.684], [1.27, 0.757, 8.915], [10.025, 8.953, 11.837], [6.872, 1.664, 13.212], [0.269, 9.429, 5.819], [5.67, 9.144, 5.851], [7.944, 7.421, 12.201], [3.048, 7.5, 8.894], [2.613, 5.385, 7.659], [6.738, 5.308, 11.291], [7.86, 4.992, 8.22], [8.038, 2.604, 7.401], [5.126, 5.199, 11.294], [3.978, 0.631, 5.819], [2.709, 4.539, 6.275], [9.014, 6.08, 10.241], [2.6, 8.66, 9.937], [3.137, 3.019, 6.572], [5.168, 0.045, 8.116], [8.206, 8.943, 8.443], [1.453, 9.697, 9.406], [0.126, 0.5, 6.202], [1.202, 4.577, 5.683], [2.591, 0.856, 7.988], [2.28, 3.699, 10.414], [9.595, 8.329, 7.864], [6.825, 8.054, 6.126], [4.493, 6.02, 12.548], [2.78, 1.459, 6.487], [3.913, 1.675, 9.941], [8.992, 4.563, 5.881], [8.171, 5.94, 11.639], [10.44, 6.802, 5.89], [5.141, 2.314, 15.096], [10.389, 5.257, 6.363], [1.067, 8.86, 12.313], [3.793, 6.082, 8.5], [1.618, 4.739, 17.634], [9.881, 3.72, 9.943], [6.304, 0.39, 12.283], [3.939, 5.173, 5.387], [8.042, 10.459, 7.878], [7.034, 8.044, 7.754], [0.086, 0.824, 7.814], [4.993, 6.322, 7.456], [9.786, 8.22, 6.249], [7.77, 4.099, 6.871], [8.129, 8.939, 10.024], [9.235, 4.966, 9.09], [4.788, 0.328, 9.697], [6.305, 4.276, 6.212], [5.329, 0.082, 6.493], [6.647, 1.713, 14.811], [7.97, 1.132, 6.766], [10.423, 5.112, 7.998], [1.956, 7.93, 11.269], [1.792, 6.824, 19.451], [9.749, 3.477, 19.935], [5.71, 7.015, 23.582], [7.754, 1.552, 18.207], [4.605, 3.461, 20.042], [2.489, 1.474, 18.76], [4.279, 5.32, 18.199], [2.745, 2.777, 16.494], [8.473, 1.763, 21.819], [1.753, 8.76, 23.208], [4.339, 0.012, 22.109], [5.171, 2.688, 17.794], [9.586, 3.513, 22.108], [5.903, 5.213, 19.434], [5.751, 5.258, 21.626], [6.708, 0.156, 15.402], [4.925, 8.074, 14.857], [1.848, 3.649, 19.876], [8.152, 7.009, 23.634], [2.9, 0.011, 23.632], [3.224, 5.262, 21.82], [9.526, 5.206, 17.966], [0.459, 7.013, 23.58], [2.282, 9.059, 18.515], [5.71, 3.511, 23.583], [0.502, 8.759, 21.623], [2.901, 3.511, 23.636], [1.752, 5.261, 23.208], [8.152, 0.01, 23.632], [7.005, 8.76, 23.209], [9.804, 6.918, 19.923], [1.753, 1.759, 23.208], [4.629, 7.083, 20.003], [0.501, 5.262, 21.622], [10.204, 0.105, 19.804], [0.422, 8.489, 19.254], [2.69, 0.285, 14.808], [3.223, 1.762, 21.819], [8.475, 8.76, 21.819], [8.472, 5.262, 21.818], [8.556, 7.014, 17.714], [0.106, 7.654, 17.308], [4.486, 0.098, 16.903], [5.005, 8.409, 17.863], [8.151, 3.512, 23.636], [5.751, 1.753, 21.626], [3.919, 6.277, 14.406], [0.5, 1.752, 21.624], [3.279, 3.516, 18.371], [7.142, 3.549, 19.705], [7.003, 1.759, 23.21], [6.037, 8.63, 19.618], [3.327, 7.157, 18.182], [0.535, 5.217, 19.408], [0.724, 1.978, 19.555], [8.46, 3.475, 18.108], [4.338, 3.512, 22.112], [6.026, 1.816, 19.491], [2.901, 7.011, 23.633], [5.751, 8.759, 21.626], [9.924, 6.014, 15.088], [9.589, 0.012, 22.107], [7.004, 5.261, 23.21], [3.223, 8.761, 21.819], [0.46, 3.513, 23.578], [4.338, 7.013, 22.109], [5.711, 0.012, 23.582], [0.46, 0.011, 23.58], [10.36, 2.414, 17.72], [0.936, 7.179, 15.443], [7.131, 6.944, 19.254], [9.589, 7.012, 22.107], [7.051, 10.39, 19.886], [4.956, 5.062, 15.395], [1.07, 8.252, 13.84], [3.164, 0.445, 13.065], [0.987, 3.332, 16.522], [3.449, 10.443, 18.422], [4.939, 10.385, 12.957], [1.837, 5.624, 14.196], [5.873, 3.786, 16.298], [0.057, 3.349, 14.988], [4.617, 0.01, 19.864], [8.562, 0.089, 18.876], [2.836, 7.06, 16.235], [8.913, 8.882, 18.484], [3.691, 1.386, 15.718], [6.979, 4.887, 17.552], [7.589, 9.908, 12.415], [0.109, 4.691, 13.735], [7.447, 2.831, 15.754], [7.254, 8.046, 16.515], [5.771, 9.121, 16.054], [3.06, 2.155, 12.469]]}, "structure_after_r2SCAN": {"cell_angstrom": [10.5, 10.5, 29.0], "elements": "O O O O Si O O Si O O O Si O O Si O O Si O O O O O O O O O O Si O Si O Si O O Si O Si O O O O Si O Si O O Si O O Si Si Si O O Si O O O O O Si Si O Si Si O Si Si Si O O O O O O O O O O O Hf Hf O Hf Hf O O O O O O O O O O O O O Hf O Hf O Hf O O O Hf O O O O Hf O O O O O Hf O Hf O Hf Hf Hf Hf Hf Hf Hf Hf O O O Hf Hf O O Hf O O O Hf O Hf O O O Ga Ga Ga O O Ga O O Ga O O Ga O O Nb O O Nb O", "tags": "1011110101001111001100110100100110001000100101010101011100000001010010011121111122212121112221212222221212111222111122121121111121221222222211121111111111111111111111", "positions_angstrom": [[0.848, 1.632, 10.177], [8.316, 8.392, 5.543], [4.784, 3.592, 11.464], [1.65, 10.265, 12.171], [0.717, 3.171, 10.655], [8.817, 4.939, 12.701], [6.318, 6.711, 5.364], [3.462, 2.748, 11.09], [1.421, 1.264, 5.618], [6.1, 0.558, 10.618], [6.534, 1.057, 6.043], [5.37, 5.598, 6.056], [3.933, 9.557, 10.239], [4.424, 5.465, 9.815], [8.405, 8.759, 11.591], [0.476, 3.492, 12.238], [9.181, 1.003, 5.684], [1.27, 0.757, 8.915], [9.977, 8.892, 11.798], [6.939, 1.603, 13.142], [0.269, 9.429, 5.819], [5.67, 9.144, 5.851], [7.924, 7.352, 12.226], [3.09, 7.509, 8.9], [2.613, 5.385, 7.659], [6.66, 5.308, 11.214], [7.86, 4.992, 8.22], [8.038, 2.604, 7.401], [5.063, 5.148, 11.25], [3.978, 0.631, 5.819], [2.709, 4.539, 6.275], [9.01, 6.056, 10.265], [2.598, 8.662, 9.913], [3.137, 3.019, 6.572], [5.168, 0.045, 8.116], [8.206, 8.943, 8.443], [1.447, 9.69, 9.39], [0.126, 0.5, 6.202], [1.202, 4.577, 5.683], [2.591, 0.856, 7.988], [2.255, 3.696, 10.436], [9.595, 8.329, 7.864], [6.825, 8.054, 6.126], [4.382, 6.008, 12.442], [2.78, 1.459, 6.487], [3.906, 1.675, 9.953], [8.992, 4.563, 5.881], [8.092, 5.889, 11.602], [10.44, 6.802, 5.89], [5.143, 2.166, 14.942], [10.389, 5.257, 6.363], [1.02, 8.825, 12.242], [3.793, 6.082, 8.5], [1.487, 4.485, 17.431], [9.87, 3.701, 9.918], [6.307, 0.354, 12.221], [3.939, 5.173, 5.387], [8.042, 10.459, 7.878], [7.034, 8.044, 7.754], [0.086, 0.824, 7.814], [4.993, 6.322, 7.456], [9.786, 8.22, 6.249], [7.77, 4.099, 6.871], [8.077, 8.882, 10.022], [9.235, 4.966, 9.09], [4.776, 0.33, 9.675], [6.305, 4.276, 6.212], [5.329, 0.082, 6.493], [6.654, 1.546, 14.725], [7.97, 1.132, 6.766], [10.423, 5.112, 7.998], [1.941, 7.911, 11.228], [1.667, 6.549, 19.238], [9.655, 3.183, 19.704], [5.608, 6.727, 23.34], [7.658, 1.272, 17.994], [4.503, 3.178, 19.814], [2.375, 1.23, 18.494], [4.159, 5.078, 17.994], [2.683, 2.619, 16.251], [8.371, 1.475, 21.578], [1.651, 8.472, 22.966], [4.237, -0.276, 21.867], [5.07, 2.498, 17.563], [9.485, 3.226, 21.867], [5.815, 4.946, 19.181], [5.649, 4.97, 21.384], [6.694, -0.0, 15.296], [4.774, 7.945, 14.692], [1.733, 3.37, 19.662], [8.05, 6.722, 23.392], [2.798, -0.277, 23.391], [3.122, 4.974, 21.579], [9.383, 4.919, 17.748], [0.358, 6.725, 23.338], [2.161, 8.813, 18.344], [5.608, 3.223, 23.342], [0.401, 8.472, 21.381], [2.799, 3.223, 23.394], [1.65, 4.973, 22.966], [8.05, -0.277, 23.39], [6.903, 8.472, 22.968], [9.692, 6.627, 19.717], [1.651, 1.471, 22.966], [4.532, 6.832, 19.775], [0.399, 4.974, 21.38], [10.088, -0.171, 19.563], [0.299, 8.212, 19.058], [2.686, 0.109, 14.715], [3.122, 1.474, 21.578], [8.373, 8.472, 21.577], [8.37, 4.974, 21.576], [8.446, 6.735, 17.434], [-0.022, 7.424, 17.152], [4.48, -0.07, 16.781], [4.888, 8.186, 17.646], [8.05, 3.225, 23.394], [5.649, 1.465, 21.384], [3.75, 6.157, 14.273], [0.398, 1.464, 21.382], [3.153, 3.288, 18.169], [7.04, 3.291, 19.382], [6.902, 1.471, 22.968], [5.964, 8.353, 19.375], [3.217, 6.92, 18.018], [0.393, 4.93, 19.182], [0.596, 1.708, 19.307], [8.315, 3.19, 17.712], [4.236, 3.224, 21.87], [5.919, 1.555, 19.241], [2.799, 6.723, 23.392], [5.65, 8.471, 21.384], [9.722, 5.948, 15.01], [9.487, -0.276, 21.865], [6.902, 4.973, 22.968], [3.122, 8.473, 21.577], [0.358, 3.225, 23.336], [4.237, 6.725, 21.867], [5.609, -0.276, 23.34], [0.358, -0.276, 23.338], [10.259, 2.138, 17.469], [0.811, 7.049, 15.295], [7.028, 6.656, 19.02], [9.487, 6.724, 21.865], [6.931, 10.126, 19.657], [4.806, 4.921, 15.194], [1.036, 8.181, 13.755], [3.121, 0.381, 12.968], [0.904, 3.069, 16.308], [3.334, 10.189, 18.215], [4.928, 10.413, 12.916], [1.645, 5.482, 14.105], [5.725, 3.656, 16.093], [-0.216, 3.209, 14.914], [4.487, -0.253, 19.66], [8.445, -0.202, 18.632], [2.701, 6.883, 16.088], [8.747, 8.568, 18.325], [3.702, 1.224, 15.591], [6.848, 4.715, 17.281], [7.536, 9.822, 12.403], [-0.097, 4.562, 13.678], [7.421, 2.67, 15.7], [7.127, 7.834, 16.31], [5.685, 8.949, 15.87], [2.981, 2.119, 12.466]]}, "run_times": ["melt and quench of 2 cells with the learned potential PET-MAD, 64 runs (166 atoms): 2,062 to 4,913 s each on 4 vCPUs (AMD EPYC, Intel Xeon).", "r²SCAN relaxation, 128 runs (166 atoms): 105 to 1,262 s each on 16 vCPUs (AMD EPYC, Intel Xeon).", "HSE06 single point, 4 runs (166 atoms): 441 to 734 s each on 16 vCPUs (AMD EPYC)."]}